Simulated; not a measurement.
{"series": "on bare TiN(100): a precursor of Hf dissociates at its bond to NMe₂", "what_changes": "the rest of the precursor", "about": "These values are gathered from the members' own records, and the series may have further members that aren't given here. A pair of members is compared in the methods that have both. The methods disagree on it if two put it in opposite orders, each by more than any stated margin, and it's otherwise too close to tell if one is within that margin. Signs are counted likewise. A percentage is null where the mean size is within the margin. Agreement between methods doesn't show that they're right.", "quantities": [{"quantity": "the barrier from the lowest earlier minimum on the surface to the saddle, in eV", "methods_and_checks": ["Plane-wave PAW DFT on slabs in the DFT code, with no zero-point terms. A learned potential proposed the structures, r²SCAN+rVV10 converged them, and any other method is a single point on those. This sort of step missed our check against measurements. Against 10 barriers from the gas to the dissociation of H₂, CH₄ and NH₃ on elemental metals, derived from experiments, r²SCAN+rVV10 was off by 0.34 eV on average (55% of their mean size), and too low in 9. Of 24 differences over 0.3 eV between those cases, r²SCAN+rVV10 had the right sign in 24, and was off by 0.26 eV (35%) on average. Most of the references are for a rigid face, where ours relaxes. That of H₂ on Ru is on the way in from the gas, where ours is a later saddle. No precursor was checked. RPBE has no dispersion term, so can put a state that dispersion binds, as it does a large adsorbed molecule, far too high. The methods' agreement is therefore also counted without it."], "members": [{"member": "Hf(NMe₂)₄", "note": "Its own record lists a doubt. The program warned of one of its states in rev-vdW-DF2 and RPBE.", "r²SCAN+rVV10": 1.22, "rev-vdW-DF2": 1.17, "RPBE": 1.29}, {"member": "HfCp(NMe₂)₃", "note": "Its own record lists a doubt. The program warned of one of its states in rev-vdW-DF2 and RPBE.", "r²SCAN+rVV10": 0.88, "rev-vdW-DF2": 0.82, "RPBE": 0.67}], "agreement": {"margin": 0.03, "all methods but RPBE": {"on_each_member's_sign": {"agree": 2, "disagree": 0}, "on_each_pair's_order": {"agree": 1, "disagree": 0}}, "all methods": {"on_each_member's_sign": {"agree": 2, "disagree": 0}, "on_each_pair's_order": {"agree": 1, "disagree": 0}}, "rev-vdW-DF2 against r²SCAN+rVV10": {"on_each_member's_sign": {"agree": 2, "disagree": 0}, "on_each_pair's_order": {"agree": 1, "disagree": 0}, "mean_difference": -0.055, "mean_absolute_difference_as_percent_of_the_mean_size": 5.2, "mean_absolute_difference_in_changes_between_members_as_percent_of_their_mean_size": 2.9}, "RPBE against r²SCAN+rVV10": {"on_each_member's_sign": {"agree": 2, "disagree": 0}, "on_each_pair's_order": {"agree": 1, "disagree": 0}, "mean_difference": -0.07, "mean_absolute_difference_as_percent_of_the_mean_size": 13.3, "mean_absolute_difference_in_changes_between_members_as_percent_of_their_mean_size": 82.4}}}, {"quantity": "the largest rise on the whole way from the reactants to the products, any desorption included, in eV", "methods_and_checks": ["Plane-wave PAW DFT on slabs in the DFT code, with no zero-point terms. A learned potential proposed the structures, r²SCAN+rVV10 converged them, and any other method is a single point on those. This sort of step missed our check against measurements. Against 10 barriers from the gas to the dissociation of H₂, CH₄ and NH₃ on elemental metals, derived from experiments, r²SCAN+rVV10 was off by 0.34 eV on average (55% of their mean size), and too low in 9. Of 24 differences over 0.3 eV between those cases, r²SCAN+rVV10 had the right sign in 24, and was off by 0.26 eV (35%) on average. Most of the references are for a rigid face, where ours relaxes. That of H₂ on Ru is on the way in from the gas, where ours is a later saddle. No precursor was checked. RPBE has no dispersion term, so can put a state that dispersion binds, as it does a large adsorbed molecule, far too high. The methods' agreement is therefore also counted without it."], "members": [{"member": "Hf(NMe₂)₄", "note": "Its own record lists a doubt. The program warned of one of its states in rev-vdW-DF2 and RPBE.", "r²SCAN+rVV10": 1.22, "rev-vdW-DF2": 1.17, "RPBE": 1.97}, {"member": "HfCp(NMe₂)₃", "note": "Its own record lists a doubt. The program warned of one of its states in rev-vdW-DF2 and RPBE.", "r²SCAN+rVV10": 0.88, "rev-vdW-DF2": 0.82, "RPBE": 2.35}], "agreement": {"margin": 0.03, "all methods but RPBE": {"on_each_member's_sign": {"agree": 2, "disagree": 0}, "on_each_pair's_order": {"agree": 1, "disagree": 0}}, "all methods": {"on_each_member's_sign": {"agree": 2, "disagree": 0}, "on_each_pair's_order": {"agree": 0, "disagree": 1}}, "rev-vdW-DF2 against r²SCAN+rVV10": {"on_each_member's_sign": {"agree": 2, "disagree": 0}, "on_each_pair's_order": {"agree": 1, "disagree": 0}, "mean_difference": -0.055, "mean_absolute_difference_as_percent_of_the_mean_size": 5.2, "mean_absolute_difference_in_changes_between_members_as_percent_of_their_mean_size": 2.9}, "RPBE against r²SCAN+rVV10": {"on_each_member's_sign": {"agree": 2, "disagree": 0}, "on_each_pair's_order": {"agree": 0, "disagree": 1}, "mean_difference": 1.11, "mean_absolute_difference_as_percent_of_the_mean_size": 105.7, "mean_absolute_difference_in_changes_between_members_as_percent_of_their_mean_size": 211.8}}}, {"quantity": "the saddle's energy from the gas, in eV", "methods_and_checks": ["Plane-wave PAW DFT on slabs in the DFT code, with no zero-point terms. A learned potential proposed the structures, r²SCAN+rVV10 converged them, and any other method is a single point on those. This sort of step missed our check against measurements. Against 10 barriers from the gas to the dissociation of H₂, CH₄ and NH₃ on elemental metals, derived from experiments, r²SCAN+rVV10 was off by 0.34 eV on average (55% of their mean size), and too low in 9. Of 24 differences over 0.3 eV between those cases, r²SCAN+rVV10 had the right sign in 24, and was off by 0.26 eV (35%) on average. Most of the references are for a rigid face, where ours relaxes. That of H₂ on Ru is on the way in from the gas, where ours is a later saddle. No precursor was checked. RPBE has no dispersion term, so can put a state that dispersion binds, as it does a large adsorbed molecule, far too high. The methods' agreement is therefore also counted without it."], "members": [{"member": "Hf(NMe₂)₄", "note": "Its own record lists a doubt. The program warned of one of its states in rev-vdW-DF2 and RPBE.", "r²SCAN+rVV10": -1.81, "rev-vdW-DF2": -1.35, "RPBE": 1.97}, {"member": "HfCp(NMe₂)₃", "note": "Its own record lists a doubt. The program warned of one of its states in rev-vdW-DF2 and RPBE.", "r²SCAN+rVV10": -1.25, "rev-vdW-DF2": -0.84, "RPBE": 2.35}], "agreement": {"margin": 0.03, "all methods but RPBE": {"on_each_member's_sign": {"agree": 2, "disagree": 0}, "on_each_pair's_order": {"agree": 1, "disagree": 0}}, "all methods": {"on_each_member's_sign": {"agree": 0, "disagree": 2}, "on_each_pair's_order": {"agree": 1, "disagree": 0}}, "rev-vdW-DF2 against r²SCAN+rVV10": {"on_each_member's_sign": {"agree": 2, "disagree": 0}, "on_each_pair's_order": {"agree": 1, "disagree": 0}, "mean_difference": 0.435, "mean_absolute_difference_as_percent_of_the_mean_size": 28.4, "mean_absolute_difference_in_changes_between_members_as_percent_of_their_mean_size": 8.9}, "RPBE against r²SCAN+rVV10": {"on_each_member's_sign": {"agree": 0, "disagree": 2}, "on_each_pair's_order": {"agree": 1, "disagree": 0}, "mean_difference": 3.69, "mean_absolute_difference_as_percent_of_the_mean_size": 241.2, "mean_absolute_difference_in_changes_between_members_as_percent_of_their_mean_size": 32.1}}}, {"quantity": "the adsorption energy, in eV", "methods_and_checks": ["Plane-wave PAW DFT on slabs in the DFT code, with no zero-point terms. A learned potential proposed the structures, r²SCAN+rVV10 converged them, and any other method is a single point on those. This sort of step missed our check against measurements. Against 10 barriers from the gas to the dissociation of H₂, CH₄ and NH₃ on elemental metals, derived from experiments, r²SCAN+rVV10 was off by 0.34 eV on average (55% of their mean size), and too low in 9. Of 24 differences over 0.3 eV between those cases, r²SCAN+rVV10 had the right sign in 24, and was off by 0.26 eV (35%) on average. Most of the references are for a rigid face, where ours relaxes. That of H₂ on Ru is on the way in from the gas, where ours is a later saddle. No precursor was checked. RPBE has no dispersion term, so can put a state that dispersion binds, as it does a large adsorbed molecule, far too high. The methods' agreement is therefore also counted without it."], "members": [{"member": "Hf(NMe₂)₄", "note": "Its own record lists a doubt. The program warned of one of its states in rev-vdW-DF2 and RPBE.", "r²SCAN+rVV10": -3.03, "rev-vdW-DF2": -2.52, "RPBE": 0.68}, {"member": "HfCp(NMe₂)₃", "note": "Its own record lists a doubt. The program warned of one of its states in rev-vdW-DF2 and RPBE.", "r²SCAN+rVV10": -2.13, "rev-vdW-DF2": -1.65, "RPBE": 1.68}], "agreement": {"margin": 0.03, "all methods but RPBE": {"on_each_member's_sign": {"agree": 2, "disagree": 0}, "on_each_pair's_order": {"agree": 1, "disagree": 0}}, "all methods": {"on_each_member's_sign": {"agree": 0, "disagree": 2}, "on_each_pair's_order": {"agree": 1, "disagree": 0}}, "rev-vdW-DF2 against r²SCAN+rVV10": {"on_each_member's_sign": {"agree": 2, "disagree": 0}, "on_each_pair's_order": {"agree": 1, "disagree": 0}, "mean_difference": 0.495, "mean_absolute_difference_as_percent_of_the_mean_size": 19.2, "mean_absolute_difference_in_changes_between_members_as_percent_of_their_mean_size": 3.3}, "RPBE against r²SCAN+rVV10": {"on_each_member's_sign": {"agree": 0, "disagree": 2}, "on_each_pair's_order": {"agree": 1, "disagree": 0}, "mean_difference": 3.76, "mean_absolute_difference_as_percent_of_the_mean_size": 145.7, "mean_absolute_difference_in_changes_between_members_as_percent_of_their_mean_size": 11.1}}}, {"quantity": "the reaction energy, in eV", "methods_and_checks": ["Plane-wave PAW DFT on slabs in the DFT code, with no zero-point terms. A learned potential proposed the structures, r²SCAN+rVV10 converged them, and any other method is a single point on those. This sort of step missed our check against measurements. Against 10 barriers from the gas to the dissociation of H₂, CH₄ and NH₃ on elemental metals, derived from experiments, r²SCAN+rVV10 was off by 0.34 eV on average (55% of their mean size), and too low in 9. Of 24 differences over 0.3 eV between those cases, r²SCAN+rVV10 had the right sign in 24, and was off by 0.26 eV (35%) on average. Most of the references are for a rigid face, where ours relaxes. That of H₂ on Ru is on the way in from the gas, where ours is a later saddle. No precursor was checked. RPBE has no dispersion term, so can put a state that dispersion binds, as it does a large adsorbed molecule, far too high. The methods' agreement is therefore also counted without it."], "members": [{"member": "Hf(NMe₂)₄", "note": "Its own record lists a doubt. The program warned of one of its states in rev-vdW-DF2 and RPBE.", "r²SCAN+rVV10": -2.55, "rev-vdW-DF2": -2.09, "RPBE": 0.99}, {"member": "HfCp(NMe₂)₃", "note": "Its own record lists a doubt. The program warned of one of its states in rev-vdW-DF2 and RPBE.", "r²SCAN+rVV10": -2.75, "rev-vdW-DF2": -2.26, "RPBE": 1.07}], "agreement": {"margin": 0.03, "all methods but RPBE": {"on_each_member's_sign": {"agree": 2, "disagree": 0}, "on_each_pair's_order": {"agree": 1, "disagree": 0}}, "all methods": {"on_each_member's_sign": {"agree": 0, "disagree": 2}, "on_each_pair's_order": {"agree": 0, "disagree": 1}}, "rev-vdW-DF2 against r²SCAN+rVV10": {"on_each_member's_sign": {"agree": 2, "disagree": 0}, "on_each_pair's_order": {"agree": 1, "disagree": 0}, "mean_difference": 0.475, "mean_absolute_difference_as_percent_of_the_mean_size": 17.9, "mean_absolute_difference_in_changes_between_members_as_percent_of_their_mean_size": 15.0}, "RPBE against r²SCAN+rVV10": {"on_each_member's_sign": {"agree": 0, "disagree": 2}, "on_each_pair's_order": {"agree": 0, "disagree": 1}, "mean_difference": 3.68, "mean_absolute_difference_as_percent_of_the_mean_size": 138.9, "mean_absolute_difference_in_changes_between_members_as_percent_of_their_mean_size": 140.0}}}]}